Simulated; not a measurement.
{"formula": "GaZrBr5", "space_group": "C2/c", "property": "band gap", "method": {"name": "HSE06, without phonons or spin–orbit coupling, but for the values that name the coupling", "program": "dft", "known_error": "In our tests on 31 oxides and halides of Zn, Cd, Ga, In, Ge, Sn or Sb, HSE06's gap was nearly always narrower than the measured one, by 0.55 eV on average."}, "notes": ["Coordinates of k are in the reciprocal axes of the conventional cell."], "values": {"band_gap_eV": 2.62, "gap_type": "direct", "valence_top_at": "zone-boundary point k = (1, 0, 0)", "conduction_bottom_at": "zone-boundary point k = (1, 0, 0)", "least_direct_gap_eV": 2.62, "band_gap_with_spin_orbit_eV": 2.6}, "structure": {"cell": {"a": 14.664, "b": 7.518, "c": 10.081, "beta": 112.76}, "sites": [["Ga", "4e", 0, 0.419, 0.25], ["Zr", "4a", 0, 0, 0], ["Br", "4e", 0, 0.8672, 0.25], ["Br", "8f", 0.1303, 0.2381, 0.512], ["Br", "8f", 0.137, 0.2271, 0.1398]], "relaxed_in": "r²SCAN+rVV10", "starting_structure": "a calculated one from the Alexandria database"}, "ground_state": {"method": "r²SCAN+rVV10", "program": "dft", "energy_above_hull_meV_per_atom": 101, "band_gap_eV": 2.09, "magnetic_order": "none"}, "notes_on_the_results": {"notes": ["The valence bands are as high at the zone-boundary point k = (0.5, 0.5, 0), to within 0.01 eV.", "The gap with spin–orbit coupling is HSE06's, less the 0.02 eV that the coupling takes from the gap in r²SCAN on this structure."]}, "run_times": {"this_property": ["HSE06 single point with band energies (14 atoms, 3×3×3 k-mesh, bands at 6 k-points): 37 s on 32 vCPUs (Intel Xeon).", "r²SCAN single point, 2 runs (14 atoms): 19 s (3×3×3 k-mesh) and 30 s (72 k-points) on 4 vCPUs (Intel Xeon).", "r²SCAN single point with band energies, 2 runs (14 atoms, 3×3×3 k-mesh): 10 s (bands at 60 k-points) and 12 s (bands at 42 k-points) on 16 vCPUs (Intel Xeon).", "r²SCAN single point with band energies (14 atoms, 3×3×3 k-mesh, bands at 10 k-points): 30 s on 4 vCPUs (Intel Xeon).", "r²SCAN+SOC single point with band energies (14 atoms, 3×3×3 k-mesh, with a search for the band edges over many further k-points): 23 s on 16 vCPUs (Intel Xeon).", "Together these used 37 vCPU-minutes.", "Of these, the runs added for a study of the band edges with spin–orbit coupling (methods run: r²SCAN, r²SCAN+SOC) used 17 vCPU-minutes.", "A calculation may also rest on runs that weren't added for it."]}}